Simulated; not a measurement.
{"formula": "YMgAu", "space_group": "P-62m", "property": "Bader charges", "method": {"name": "r²SCAN, with Bader's analysis of the density", "program": "our DFT code", "known_error": "In our tests on over 100 crystals, our DFT code's and VASP's mean charges of an element differed by 0.01 e in the median, and by about 0.3 e at most, in perchlorates, where our DFT code's match a calculation with all the electrons."}, "notes": ["Sites are numbered by element in the order of the structure's list, and are given only where an element's atoms differ by 0.05 e or more.", "A Bader charge is not an oxidation state: in a salt it's usually smaller, and in an alloy it also counts how the atoms share the space.", "Our own script averages the atoms' charges, and gives any maximum of the density on a bond between two like atoms of a non-metal or metalloid to those atoms.", "Electrons between the atoms, as in an electride, count as an atom's unless the density has a maximum there.", "The values leave out spin–orbit coupling."], "values": {"mean_charges_e": {"Y": 1.66, "Mg": 1.39, "Au": -3.04}, "charges_of_unlike_sites_e": {"Au1": -3.4, "Au2": -2.87}, "mean_basin_volumes_Å3": {"Y": 17.2, "Mg": 7.9, "Au": 42.8}}, "structure": {"cell": {"a": 7.573, "c": 4.102}, "sites": [["Y", "3f", 0.4113, 0, 0], ["Mg", "3g", 0.7546, 0, 0.5], ["Au", "1a", 0, 0, 0], ["Au", "2d", "1/3", "2/3", 0.5]], "relaxed_in": "r²SCAN", "starting_structure": "a calculated one from the Materials Project"}, "ground_state": {"method": "r²SCAN", "program": "our DFT code", "energy_above_hull_meV_per_atom": 0, "magnetic_order": "none"}, "run_times": {"this_property": ["Our DFT code, r²SCAN single point with Bader charges (9 atoms, 588 k-points): 38 s on 4 vCPUs (AMD EPYC)."]}}